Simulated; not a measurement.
{"formula": "Tl3NpBr6", "space_group": "P2_1/c", "property": "magnetic ordering temperature, exchange couplings and magnons", "method": {"name": "r²SCAN+U (U = 1 eV on Np) fit to collinear orders' energies, with a classical Monte Carlo", "program": "The DFT code and UppASD 6.0.2", "known_error": "Our tests had too few crystals with such spins to give its error."}, "notes": ["These values belong to the calculated collinear order, which may well not be the real one, and another order would have others.", "The couplings are from the energies of collinear orders, with the relaxed crystal held. 13 runs were made, in cells of up to 40 atoms. The k-meshes have 8 to 12 points.", "The Curie–Weiss temperature is much rougher than an ordering temperature, and can have the wrong sign where couplings compete.", "With the same couplings, quantum spins S would have mean-field and Curie–Weiss temperatures (S + 1)/S times as large as these classical ones.", "With a U the couplings and magnons may still be too strong. Classical spins order too low, which can hide that in the temperature.", "The remaining notes are on the crystal's structure and ground state.", "The ground state's moments on neptunium are the spins alone, without the orbital moments that spin–orbit coupling brings. The real moments on neptunium, and their order, may be quite different, or they may vanish.", "With spin–orbit coupling a gap in r²SCAN+U is usually too narrow, so it needn't be nearer the real one than the gap without.", "r²SCAN+U can choose the wrong magnetic order, or give one to a crystal that really has none."], "caution": "Some of these results are doubtful; see the notes after them.", "structure": {"cell": {"a": 7.675, "b": 8.714, "c": 13.042, "beta": 120.99}, "sites": [["Tl", "2a", 0, 0, 0], ["Tl", "4e", 0.1973, 0.0909, 0.7369], ["Np", "2d", 0.5, 0, 0.5], ["Br", "4e", 0.1345, 0.1657, 0.4477], ["Br", "4e", 0.2686, 0.7153, 0.4206], ["Br", "4e", 0.4146, 0.0682, 0.2603]], "relaxed_in": "r²SCAN+U (U = 1 eV on Np)", "starting_structure": "a calculated one from the Alexandria database"}, "values": {"curie_temperature_K": null}, "ground_state": {"method": "r²SCAN+U", "program": "dft", "energy_above_hull_meV_per_atom": 28, "magnetic_order": "ferromagnetic", "kind_of_order_is_decided_in_this_method": false}, "notes_on_the_results": {"notes": ["The fit is too poor for any of the figures below to be given as a value. Such a misfit comes from couplings of more than two spins, from orbitals that are filled differently in different orders, or from longer couplings than could be fitted.", "They are fitted to E = −Σ J e·e over pairs of unit vectors, so a positive J favours parallel spins. There are 4 couplings, out to 8.7 Å, which take in those of longer bonds. Of the couplings, 3 are too small to tell from none, and taken as none. The fit misses the energies by 0.03 meV per spin, where those energies span 0.08 meV per spin. The spins are Np 4.0 μB, by the orders' net moments. Spin–orbit coupling is left out, and the functional describes the f moments of Np badly, so what follows may be far from the truth.", "The chief couplings in meV, each with the first atom's number of such neighbours: Np–Np +0.02 (2 at 8.71 Å).", "All of one atom's couplings add up to: Np +0.04 meV.", "In the model this order is stable against every small turn, so no spiral, canting or other order lies lower.", "In a classical Monte Carlo (UppASD) it orders at 0.00 K, against 0.14 K in mean field. Its couplings of over a twentieth of the strongest join the spins only into chains. The Monte Carlo's figure then rests on what little holds the order together, and on the shape of the sample that was simulated, so it isn't given as a value. Whether and where the real crystal orders would also depend on quantum fluctuations and on the anisotropy, which is left out. The Curie–Weiss temperature is +0.14 K for these classical spins.", "Magnons, by UppASD's linear spin-wave theory without anisotropy: their band is 0.04 meV wide, and the long waves depend too much on distant couplings to be settled.", "The remaining notes are on the crystal's structure and ground state.", "The magnetic order is undecided, since the lowest states are too close to rank with confidence. The spins lie 7.7 Å or more apart and hardly couple, so they would be paramagnetic at all but the lowest temperatures."]}, "run_times": {"this_property": ["r²SCAN+U single point, 12 runs (spin-polarised): from 48 s (20 atoms, 12 k-points) to 2.1 min (40 atoms, 9 k-points) on 16 vCPUs (Intel Xeon), summing to 17 min.", "r²SCAN+U single point (20 atoms, 12 k-points, spin-polarised): 1.9 min on 4 vCPUs (Intel Xeon).", "UppASD, classical Heisenberg Monte Carlo temperature scan with the model's ground state and spin waves (2 spins and 2 couplings per cell, supercells of some thousands of spins): 28 s on 16 vCPUs (AMD EPYC).", "Together these used 4.7 vCPU-hours."]}}